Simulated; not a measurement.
{"formula": "Ga4Bi3As", "space_group": "P-43m", "property": "electric field gradients and quadrupole couplings", "method": {"name": "r²SCAN+rVV10", "program": "dft", "known_error": "In our tests on 74 crystals, 83 quadrupole couplings of various elements lay typically 10% from the measured ones, and within 25% four times in five, though small ones can be far off."}, "notes": ["The gradients are for atoms at rest. Vzz is the tensor's principal value of largest size. A coupling is the size of eQVzz/h, for the isotope's tabulated quadrupole moment Q (Stone, IAEA, INDC(NDS)-0833, 2021, and for Bi arXiv:2503.19488). The gradients are calculated with harder PAW data than usual, which can change the gradients at elements other than Bi by about a tenth.", "Spin–orbit coupling is left out, which can move the gradients at and beside Bi. In our tests it moved some heavy elements' by next to nothing, and Bi's in Bi₂Se₃ by over half."], "caution": "Some of these results are doubtful; see the notes after them.", "structure": {"cell": {"a": 6.149}, "sites": [["Ga", "4e", 0.2368, 0.2368, 0.2368], ["Bi", "3c", 0, 0.5, 0.5], ["As", "1a", 0, 0, 0]], "relaxed_in": "r²SCAN+rVV10", "starting_structure": "a calculated one from the Open Quantum Materials Database"}, "values": {"sites": {"Ga": {"Vzz_1e21_V_per_m2": -0.28, "asymmetry": 0.0, "isotope": "69Ga", "quadrupole_coupling_size_MHz": 1.17, "highest_NQR_line_MHz": 0.587}, "Bi": {"Vzz_1e21_V_per_m2": -5.45, "asymmetry": 0.0, "Vzz_axis": "along ⟨100⟩", "isotope": "209Bi", "quadrupole_coupling_size_MHz": 55.6, "highest_NQR_line_MHz": 9.26}, "As": {"Vzz_1e21_V_per_m2": 0.0}}}, "ground_state": {"method": "r²SCAN+rVV10", "program": "dft", "energy_above_hull_meV_per_atom": 47, "magnetic_order": "none"}, "notes_on_the_results": {"notes": ["Among the atoms of Bi, Vzz lies along 3 different directions.", "By Löwdin's projections, Bi's p orbital along the axis of Vzz holds 1.10 electrons, and the two across it 1.08 each on average. These counts move charge from anions to cations, so they compare only between sites with like neighbours, and to about 0.03 electron. In our tests an imbalance of under 0.2 electron followed the gradient poorly.", "At Ga, a coarser mesh of k-points may change the gradient by up to a quarter, or by 0.04 × 10²¹ V/m² where it is small.", "The remaining notes are on the crystal's structure and ground state.", "Spin–orbit coupling takes the ground state's density of states at the Fermi level from 0.03 to 0.06 per eV per atom."]}, "run_times": {"this_property": ["r²SCAN+rVV10 single point with electric field gradients (8 atoms, 2,048 k-points, 800 eV cutoff): 38 s on 16 vCPUs (AMD EPYC).", "r²SCAN+rVV10 single point with electric field gradients (8 atoms, 864 k-points, 800 eV cutoff): 69 s on 4 vCPUs (AMD EPYC).", "r²SCAN+rVV10 single point (8 atoms, 500 k-points): 21 s on 4 vCPUs (AMD EPYC).", "Together these used 16 vCPU-minutes."]}}